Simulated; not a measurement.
{"material": "amorphous Ho₂O₃ on InP", "family": "amorphous insulators on silicon, germanium and other cubic channels", "design": {"channel": "InP", "host": "Ho", "guest": null, "share": 0.4, "nitrogen": 0}, "what": "one periodic stack of partly crystallised Ho₂O₃ and InP(001), with two interfaces", "formula": "Ho54In48O93P40", "method": "A stack is periodic, with two abrupt interfaces on InP(001), and has no native oxide, interlayer, hydrogen or fixed charge. Both of the channel's faces end in In. The insulator has just enough extra anions to take the electrons of the faces' cut bonds. The insulator was melted and quenched between the faces by the learned potential PET-MAD, with every mass set to 25 u, under restraints that keep the channel whole, its back bonds free of anions, the anions apart and the film unpolarised. Then r²SCAN relaxed it for up to about eight steps at one k-point, with the channel's inner planes held, and lined up the two sides by the potentials at their atoms. The insulator's edges are medians over 6 cells of the glass alone, which PET-MAD quenched and r²SCAN relaxed. They are from PBE0 with 1/ε∞ of exact exchange, in one snapshot of PET-MAD's zero-point and 300 K vibrations. The channel's edges are HSE06's at r²SCAN's lattice, with the valence edge raised as spin–orbit coupling raises r²SCAN's. The code is our DFT code, but for the channel's lattice and spin–orbit shift and the glass's ε∞, which are VASP's.", "check_against_measurements": {"summary": "This method failed its check, against internal photoemission from one group on 12 channels and photoemission from seven groups on silicon. Between channels, a change in the insulator's conduction edge over the channel's valence edge was 0.68 eV off (root mean square), where 0.5 was allowed and predicting no change gives 0.70. A change of insulator was 0.69 eV off for electrons, against 0.64, and 0.87 for holes, against 0.92. Without silica, both were about twice as far off as predicting no change. Against internal photoemission, the conduction edges of insulators other than silica lay 0.5 eV too low on silicon, on average, and 0.5 eV too high on germanium. Barriers for holes were 0.7 eV too high on average, and Al₂O₃'s and HfO₂'s on silicon 0.9 to 2.3 eV too high. Nine of the alloy channels weren't compared, SiGe among them. The channel's gap, which the barrier for electrons subtracts, is unchecked, as are the density, the permittivity and the bonds.", "properties": {}}, "known_limit": "Where our DFT code holds a lanthanide's 4f shell in the core, it uses pslibrary's PAW files with an added f projector. That projector was set by agreement with VASP, so a repeat in VASP isn't wholly independent.", "caveats": ["The potential feels no long-range field, and it sets where the ions near the interface end up, and so the interface's dipole. Melting eight pairs again in r²SCAN moved their mean barriers by up to 0.7 eV, and the standard errors leave that out.", "A stack has a gap if r²SCAN gives it over 0.3 eV at its one k-point. The others are averaged in, and the mean is unsound if they are the majority.", "The learned potential treated Ho as Y. DFT has Ho with its 4f shell in the core, so the edges leave out any 4f levels.", "By our own rule, a cell is partly crystallised if its cations' strongest Bragg peak is over half a perfect crystal's. Glassy ones have 0.15 to 0.4 of it, and some lie between.", "The hybrid's gaps of these glasses can miss those of real films by about 2 eV either way. Silica's is 9.9 eV against a measured 8.9 (Afanas'ev and Stesmans, 2000)."], "this_stack": {"electron_barrier_ev": 1.727, "hole_barrier_ev": 2.188, "r2scan_gap_at_one_k_point_ev": 1.684}, "mean_of_all_stacks": {"electron_barrier_ev": 1.942, "hole_barrier_ev": 1.973, "percent_with_a_gap": 100.0}, "partly_crystallised": true, "strongest_bragg_peak_of_the_cations": 0.543, "mean_atom_of_the_channel_faces": {"bonds_to_insulator_anions": 2.562, "bonds_to_insulator_cations": 0.0, "bonds_along_the_face": 0.0, "share_with_under_four_bonds": 0.0}, "largest_force_left_ev_angstrom": 0.053, "quench_ps": 13.8, "structure_from_learned_potential": {"lattice_angstrom": [[11.81, 0.0, 0.0], [0.0, 11.81, 0.0], [0.0, 0.0, 32.482]], "sites_fractional": [["In", 0.9842, 0.9872, 0.4491], ["In", 0.2581, 0.2754, 0.4516], ["In", 0.9796, 0.5057, 0.4614], ["In", 0.2281, 0.7245, 0.4696], ["In", 0.5059, 0.0361, 0.4638], ["In", 0.7525, 0.2782, 0.4628], ["In", 0.491, 0.5148, 0.4597], ["In", 0.7633, 0.7622, 0.4514], ["P", 0.1168, 0.3868, 0.4103], ["P", 0.3723, 0.1299, 0.4108], ["P", 0.1307, 0.8676, 0.4129], ["P", 0.3689, 0.6387, 0.414], ["P", 0.6218, 0.3872, 0.413], ["P", 0.8681, 0.1346, 0.412], ["P", 0.6217, 0.8919, 0.4136], ["P", 0.8775, 0.6278, 0.4074], ["In", 0.0015, 0.2516, 0.3653], ["In", 0.2499, 0.9995, 0.3645], ["In", 0.0038, 0.7521, 0.363], ["In", 0.2515, 0.5038, 0.3655], ["In", 0.5029, 0.2546, 0.3649], ["In", 0.7497, 0.0037, 0.365], ["In", 0.5035, 0.7581, 0.3669], ["In", 0.7492, 0.5017, 0.3637], ["P", 0.125, 0.125, 0.3181], ["P", 0.375, 0.375, 0.3181], ["P", 0.125, 0.625, 0.3181], ["P", 0.375, 0.875, 0.3181], ["P", 0.625, 0.125, 0.3181], ["P", 0.875, 0.375, 0.3181], ["P", 0.625, 0.625, 0.3181], ["P", 0.875, 0.875, 0.3181], ["In", 0.0, 0.0, 0.2727], ["In", 0.25, 0.25, 0.2727], ["In", 0.0, 0.5, 0.2727], ["In", 0.25, 0.75, 0.2727], ["In", 0.5, 0.0, 0.2727], ["In", 0.75, 0.25, 0.2727], ["In", 0.5, 0.5, 0.2727], ["In", 0.75, 0.75, 0.2727], ["P", 0.125, 0.375, 0.2272], ["P", 0.375, 0.125, 0.2272], ["P", 0.125, 0.875, 0.2272], ["P", 0.375, 0.625, 0.2272], ["P", 0.625, 0.375, 0.2272], ["P", 0.875, 0.125, 0.2272], ["P", 0.625, 0.875, 0.2272], ["P", 0.875, 0.625, 0.2272], ["In", 0.0, 0.25, 0.1818], ["In", 0.25, 0.0, 0.1818], ["In", 0.0, 0.75, 0.1818], ["In", 0.25, 0.5, 0.1818], ["In", 0.5, 0.25, 0.1818], ["In", 0.75, 0.0, 0.1818], ["In", 0.5, 0.75, 0.1818], ["In", 0.75, 0.5, 0.1818], ["P", 0.125, 0.125, 0.1363], ["P", 0.375, 0.375, 0.1363], ["P", 0.125, 0.625, 0.1363], ["P", 0.375, 0.875, 0.1363], ["P", 0.625, 0.125, 0.1363], ["P", 0.875, 0.375, 0.1363], ["P", 0.625, 0.625, 0.1363], ["P", 0.875, 0.875, 0.1363], ["In", 0.0149, 0.984, 0.0899], ["In", 0.2508, 0.2505, 0.0912], ["In", 0.0075, 0.491, 0.0913], ["In", 0.2587, 0.7433, 0.0862], ["In", 0.504, 0.9947, 0.0906], ["In", 0.7594, 0.2431, 0.093], ["In", 0.4974, 0.5045, 0.0891], ["In", 0.7571, 0.7437, 0.0898], ["P", 0.1256, 0.3674, 0.0419], ["P", 0.3801, 0.1276, 0.0468], ["P", 0.1362, 0.8664, 0.039], ["P", 0.3798, 0.6155, 0.0354], ["P", 0.6473, 0.3838, 0.0508], ["P", 0.8855, 0.116, 0.0491], ["P", 0.6322, 0.8699, 0.0441], ["P", 0.8902, 0.6153, 0.0442], ["In", 0.0177, 0.2163, 0.0008], ["In", 0.2598, 0.0128, 0.9963], ["In", 0.0147, 0.7181, 0.9918], ["In", 0.2331, 0.4881, 0.9878], ["In", 0.5269, 0.2516, 0.0123], ["In", 0.7674, 0.9942, 0.0029], ["In", 0.5236, 0.7504, 0.9907], ["In", 0.7612, 0.5002, 0.9984], ["O", 0.7019, 0.6769, 0.7739], ["Ho", 0.9983, 0.0833, 0.7182], ["Ho", 0.0508, 0.7167, 0.8821], ["O", 0.9893, 0.3728, 0.8627], ["Ho", 0.2477, 0.0282, 0.5105], ["Ho", 0.7493, 0.2037, 0.9268], ["Ho", 0.7196, 0.8259, 0.5969], ["O", 0.6252, 0.9211, 0.5424], ["O", 0.7143, 0.2784, 0.7678], ["O", 0.8482, 0.9531, 0.5767], ["O", 0.112, 0.091, 0.9674], ["O", 0.7086, 0.6624, 0.8811], ["Ho", 0.7396, 0.6844, 0.7056], ["O", 0.3681, 0.6461, 0.6306], ["O", 0.3548, 0.8411, 0.7649], ["O", 0.2772, 0.0488, 0.5744], ["Ho", 0.4963, 0.3003, 0.526], ["Ho", 0.4787, 0.0218, 0.5724], ["Ho", 0.516, 0.2581, 0.7479], ["O", 0.1833, 0.3802, 0.6455], ["O", 0.9147, 0.4369, 0.7804], ["Ho", 0.0834, 0.7487, 0.743], ["Ho", 0.295, 0.7628, 0.9384], ["Ho", 0.9948, 0.3566, 0.6295], ["O", 0.7642, 0.4937, 0.7127], ["O", 0.2523, 0.2052, 0.8774], ["Ho", 0.7315, 0.3071, 0.5803], ["Ho", 0.5935, 0.2951, 0.8474], ["Ho", 0.9768, 0.9756, 0.9293], ["Ho", 0.5396, 0.8028, 0.7699], ["O", 0.3504, 0.0881, 0.9416], ["O", 0.3645, 0.8616, 0.8824], ["O", 0.0929, 0.9424, 0.7487], ["O", 0.4225, 0.1311, 0.5143], ["O", 0.6499, 0.1348, 0.4834], ["O", 0.5649, 0.1927, 0.5815], ["Ho", 0.8994, 0.0886, 0.6189], ["O", 0.6581, 0.6314, 0.9735], ["O", 0.3322, 0.1909, 0.6383], ["O", 0.5707, 0.7763, 0.7031], ["O", 0.9737, 0.1449, 0.7834], ["O", 0.4497, 0.6583, 0.9295], ["Ho", 0.3838, 0.5045, 0.8285], ["Ho", 0.0856, 0.4957, 0.8147], ["O", 0.4844, 0.1876, 0.8128], ["O", 0.318, 0.9307, 0.6726], ["O", 0.4066, 0.912, 0.4963], ["O", 0.9665, 0.3161, 0.6974], ["O", 0.8864, 0.5942, 0.5085], ["Ho", 0.7102, 0.4805, 0.7797], ["O", 0.1649, 0.1139, 0.6949], ["O", 0.3418, 0.6638, 0.5227], ["O", 0.1095, 0.8634, 0.5982], ["Ho", 0.0075, 0.236, 0.5252], ["Ho", 0.5019, 0.2708, 0.6421], ["Ho", 0.8757, 0.2796, 0.8135], ["O", 0.7416, 0.4154, 0.8434], ["Ho", 0.1946, 0.5717, 0.6474], ["Ho", 0.9937, 0.8657, 0.5436], ["O", 0.3641, 0.391, 0.4819], ["O", 0.6425, 0.6757, 0.4857], ["O", 0.8982, 0.8552, 0.9785], ["Ho", 0.5099, 0.7705, 0.5224], ["O", 0.4659, 0.4146, 0.8813], ["Ho", 0.8057, 0.7594, 0.8278], ["Ho", 0.5522, 0.501, 0.9352], ["Ho", 0.3752, 0.2745, 0.9215], ["O", 0.1628, 0.6427, 0.9634], ["Ho", 0.2996, 0.2016, 0.8116], ["O", 0.8463, 0.4508, 0.5789], ["O", 0.6131, 0.9761, 0.7542], ["O", 0.1416, 0.864, 0.917], ["O", 0.0041, 0.5383, 0.6457], ["Ho", 0.2556, 0.7674, 0.5722], ["O", 0.4223, 0.839, 0.583], ["O", 0.6066, 0.1857, 0.6901], ["O", 0.9084, 0.7333, 0.5855], ["O", 0.556, 0.1896, 0.9073], ["O", 0.7301, 0.4171, 0.9398], ["O", 0.6058, 0.8524, 0.9351], ["O", 0.6333, 0.8649, 0.832], ["Ho", 0.2601, 0.2721, 0.6931], ["O", 0.2125, 0.6186, 0.8501], ["O", 0.1273, 0.5809, 0.4887], ["O", 0.8528, 0.9267, 0.8036], ["O", 0.4621, 0.3741, 0.9707], ["O", 0.8445, 0.1729, 0.5523], ["O", 0.7519, 0.1754, 0.8554], ["O", 0.8279, 0.2573, 0.634], ["Ho", 0.4854, 0.5415, 0.5908], ["O", 0.2366, 0.0165, 0.8202], ["Ho", 0.6668, 0.9899, 0.69], ["O", 0.0049, 0.9757, 0.6584], ["O", 0.3662, 0.3855, 0.572], ["O", 0.2139, 0.3645, 0.9416], ["Ho", 0.2752, 0.992, 0.7355], ["O", 0.0925, 0.3859, 0.5598], ["O", 0.4279, 0.3468, 0.6982], ["O", 0.8636, 0.8851, 0.4859], ["O", 0.1944, 0.2164, 0.5096], ["O", 0.0343, 0.0408, 0.5094], ["O", 0.5941, 0.4139, 0.6139], ["O", 0.2481, 0.3863, 0.8099], ["Ho", 0.9797, 0.7896, 0.6478], ["Ho", 0.0839, 0.2625, 0.904], ["Ho", 0.1842, 0.0153, 0.6349], ["Ho", 0.2343, 0.2556, 0.5858], ["O", 0.3904, 0.8818, 0.9763], ["Ho", 0.9816, 0.5666, 0.5668], ["O", 0.7988, 0.0322, 0.9403], ["O", 0.5293, 0.4214, 0.7926], ["O", 0.6224, 0.6729, 0.5759], ["O", 0.4484, 0.6851, 0.8231], ["O", 0.0516, 0.0759, 0.8785], ["Ho", 0.7794, 0.2734, 0.6997], ["O", 0.5228, 0.5088, 0.5239], ["O", 0.9228, 0.7002, 0.7168], ["O", 0.7834, 0.8245, 0.6607], ["Ho", 0.0323, 0.9854, 0.8147], ["O", 0.1694, 0.8389, 0.5158], ["O", 0.5816, 0.9439, 0.6316], ["O", 0.933, 0.2495, 0.9453], ["O", 0.9166, 0.342, 0.4806], ["Ho", 0.7645, 0.0271, 0.5198], ["Ho", 0.2835, 0.7936, 0.8242], ["O", 0.9019, 0.8365, 0.8866], ["O", 0.8239, 0.0895, 0.6921], ["Ho", 0.5384, 0.7617, 0.8776], ["Ho", 0.7033, 0.0252, 0.8098], ["Ho", 0.5229, 0.0206, 0.9425], ["O", 0.1379, 0.7283, 0.6794], ["O", 0.0938, 0.8027, 0.8192], ["Ho", 0.2383, 0.0187, 0.8888], ["O", 0.9382, 0.6161, 0.8432], ["O", 0.6307, 0.1261, 0.9839], ["O", 0.0614, 0.1758, 0.6035], ["Ho", 0.2468, 0.4921, 0.5294], ["O", 0.107, 0.5671, 0.7536], ["O", 0.9243, 0.6335, 0.9346], ["O", 0.681, 0.3582, 0.5166], ["Ho", 0.781, 0.7627, 0.935], ["Ho", 0.9586, 0.5002, 0.718], ["Ho", 0.8474, 0.5051, 0.8878], ["O", 0.169, 0.6044, 0.5817], ["Ho", 0.4443, 0.8134, 0.6523], ["Ho", 0.7165, 0.5476, 0.5302], ["O", 0.34, 0.1678, 0.7466]]}, "structure_after_r2scan": {"lattice_angstrom": [[11.81, 0.0, 0.0], [0.0, 11.81, 0.0], [0.0, 0.0, 32.482]], "sites_fractional": [["In", 0.9788, 0.986, 0.4505], ["In", 0.255, 0.2747, 0.4542], ["In", 0.9718, 0.5031, 0.4629], ["In", 0.2197, 0.7248, 0.4695], ["In", 0.5006, 0.038, 0.4645], ["In", 0.746, 0.2747, 0.4643], ["In", 0.4872, 0.5149, 0.4613], ["In", 0.7562, 0.7591, 0.4529], ["P", 0.1135, 0.3859, 0.4117], ["P", 0.3676, 0.1303, 0.4113], ["P", 0.1263, 0.8679, 0.4136], ["P", 0.3655, 0.6386, 0.415], ["P", 0.6181, 0.3869, 0.414], ["P", 0.8657, 0.134, 0.4122], ["P", 0.6174, 0.8905, 0.4141], ["P", 0.8736, 0.6276, 0.4085], ["In", 0.001, 0.2501, 0.3659], ["In", 0.2478, 0.9978, 0.365], ["In", 0.0015, 0.7505, 0.3637], ["In", 0.2497, 0.5016, 0.3666], ["In", 0.5013, 0.2535, 0.3657], ["In", 0.7483, 0.0016, 0.3657], ["In", 0.5015, 0.7557, 0.3673], ["In", 0.7472, 0.4999, 0.3645], ["P", 0.125, 0.125, 0.3181], ["P", 0.375, 0.375, 0.3181], ["P", 0.125, 0.625, 0.3181], ["P", 0.375, 0.875, 0.3181], ["P", 0.625, 0.125, 0.3181], ["P", 0.875, 0.375, 0.3181], ["P", 0.625, 0.625, 0.3181], ["P", 0.875, 0.875, 0.3181], ["In", 0.0, 0.0, 0.2727], ["In", 0.25, 0.25, 0.2727], ["In", 0.0, 0.5, 0.2727], ["In", 0.25, 0.75, 0.2727], ["In", 0.5, 0.0, 0.2727], ["In", 0.75, 0.25, 0.2727], ["In", 0.5, 0.5, 0.2727], ["In", 0.75, 0.75, 0.2727], ["P", 0.125, 0.375, 0.2272], ["P", 0.375, 0.125, 0.2272], ["P", 0.125, 0.875, 0.2272], ["P", 0.375, 0.625, 0.2272], ["P", 0.625, 0.375, 0.2272], ["P", 0.875, 0.125, 0.2272], ["P", 0.625, 0.875, 0.2272], ["P", 0.875, 0.625, 0.2272], ["In", 0.0, 0.25, 0.1818], ["In", 0.25, 0.0, 0.1818], ["In", 0.0, 0.75, 0.1818], ["In", 0.25, 0.5, 0.1818], ["In", 0.5, 0.25, 0.1818], ["In", 0.75, 0.0, 0.1818], ["In", 0.5, 0.75, 0.1818], ["In", 0.75, 0.5, 0.1818], ["P", 0.125, 0.125, 0.1363], ["P", 0.375, 0.375, 0.1363], ["P", 0.125, 0.625, 0.1363], ["P", 0.375, 0.875, 0.1363], ["P", 0.625, 0.125, 0.1363], ["P", 0.875, 0.375, 0.1363], ["P", 0.625, 0.625, 0.1363], ["P", 0.875, 0.875, 0.1363], ["In", 0.0128, 0.9856, 0.0892], ["In", 0.25, 0.2506, 0.0902], ["In", 0.0062, 0.4913, 0.0903], ["In", 0.257, 0.7439, 0.0852], ["In", 0.5029, 0.9952, 0.0897], ["In", 0.7581, 0.2443, 0.0923], ["In", 0.4959, 0.5048, 0.0882], ["In", 0.7556, 0.7446, 0.0889], ["P", 0.1217, 0.3648, 0.0401], ["P", 0.3769, 0.1259, 0.0447], ["P", 0.132, 0.8661, 0.0376], ["P", 0.3753, 0.6134, 0.0337], ["P", 0.645, 0.3834, 0.049], ["P", 0.8812, 0.1151, 0.0475], ["P", 0.6288, 0.8685, 0.0421], ["P", 0.8865, 0.6141, 0.0425], ["In", 0.0123, 0.2138, 0.998], ["In", 0.2543, 0.0116, 0.9936], ["In", 0.0101, 0.7168, 0.9897], ["In", 0.226, 0.485, 0.9852], ["In", 0.5233, 0.2515, 0.0102], ["In", 0.7643, 0.9925, 0.0004], ["In", 0.5178, 0.7483, 0.9886], ["In", 0.7561, 0.5011, 0.9956], ["O", 0.6941, 0.6768, 0.7737], ["Ho", 0.992, 0.0767, 0.7177], ["Ho", 0.0433, 0.7143, 0.8802], ["O", 0.9808, 0.3687, 0.8601], ["Ho", 0.241, 0.0292, 0.5124], ["Ho", 0.7424, 0.2005, 0.9248], ["Ho", 0.7125, 0.8256, 0.5979], ["O", 0.6219, 0.9161, 0.5431], ["O", 0.7058, 0.2803, 0.7658], ["O", 0.8433, 0.9499, 0.5776], ["O", 0.1045, 0.0876, 0.964], ["O", 0.7027, 0.661, 0.879], ["Ho", 0.7332, 0.6871, 0.707], ["O", 0.3579, 0.647, 0.6306], ["O", 0.3493, 0.8408, 0.7647], ["O", 0.272, 0.0481, 0.5752], ["Ho", 0.4854, 0.3054, 0.5297], ["Ho", 0.4721, 0.0182, 0.5693], ["Ho", 0.5094, 0.2567, 0.7474], ["O", 0.1738, 0.3769, 0.645], ["O", 0.9044, 0.4341, 0.7787], ["Ho", 0.0742, 0.7454, 0.742], ["Ho", 0.2891, 0.7613, 0.9362], ["Ho", 0.9848, 0.3543, 0.6303], ["O", 0.7557, 0.5012, 0.7125], ["O", 0.2454, 0.2022, 0.8752], ["Ho", 0.7232, 0.3004, 0.5802], ["Ho", 0.5854, 0.2922, 0.8468], ["Ho", 0.972, 0.9718, 0.9274], ["Ho", 0.5334, 0.804, 0.77], ["O", 0.3436, 0.085, 0.9383], ["O", 0.355, 0.8563, 0.8795], ["O", 0.0851, 0.939, 0.7476], ["O", 0.4155, 0.1374, 0.5141], ["O", 0.6502, 0.1265, 0.4832], ["O", 0.5568, 0.1868, 0.5816], ["Ho", 0.8938, 0.0867, 0.6186], ["O", 0.6525, 0.6297, 0.97], ["O", 0.3233, 0.1903, 0.6382], ["O", 0.5653, 0.7815, 0.7032], ["O", 0.9587, 0.1396, 0.7819], ["O", 0.4429, 0.6553, 0.927], ["Ho", 0.3775, 0.5003, 0.8269], ["Ho", 0.0775, 0.4925, 0.8132], ["O", 0.473, 0.1915, 0.8117], ["O", 0.3104, 0.9298, 0.6729], ["O", 0.4068, 0.9182, 0.5017], ["O", 0.9546, 0.3193, 0.6962], ["O", 0.8766, 0.5875, 0.5103], ["Ho", 0.7006, 0.478, 0.7784], ["O", 0.1572, 0.1131, 0.6951], ["O", 0.334, 0.6647, 0.5238], ["O", 0.1035, 0.8643, 0.5986], ["Ho", 0.001, 0.2341, 0.5268], ["Ho", 0.4957, 0.2624, 0.6422], ["Ho", 0.8656, 0.2787, 0.8122], ["O", 0.7334, 0.413, 0.8414], ["Ho", 0.1841, 0.5695, 0.6467], ["Ho", 0.9894, 0.8635, 0.5445], ["O", 0.3582, 0.3926, 0.4841], ["O", 0.6356, 0.6724, 0.4875], ["O", 0.8929, 0.8524, 0.9754], ["Ho", 0.5033, 0.7668, 0.5249], ["O", 0.4583, 0.4111, 0.8794], ["Ho", 0.7985, 0.754, 0.8274], ["Ho", 0.5446, 0.4976, 0.9333], ["Ho", 0.3677, 0.2704, 0.9194], ["O", 0.1574, 0.6408, 0.9602], ["Ho", 0.2915, 0.2017, 0.8098], ["O", 0.8355, 0.4465, 0.58], ["O", 0.6127, 0.9729, 0.7545], ["O", 0.1351, 0.8612, 0.9148], ["O", 0.9963, 0.5355, 0.6443], ["Ho", 0.2488, 0.7666, 0.5731], ["O", 0.416, 0.8369, 0.5838], ["O", 0.5998, 0.1802, 0.6898], ["O", 0.903, 0.7318, 0.5861], ["O", 0.5483, 0.1868, 0.9051], ["O", 0.7222, 0.4161, 0.9369], ["O", 0.5994, 0.8515, 0.9325], ["O", 0.6275, 0.862, 0.8312], ["Ho", 0.2551, 0.2694, 0.6923], ["O", 0.2033, 0.6146, 0.8469], ["O", 0.12, 0.5818, 0.4887], ["O", 0.8482, 0.9195, 0.8027], ["O", 0.455, 0.3712, 0.968], ["O", 0.837, 0.1691, 0.5521], ["O", 0.7428, 0.1741, 0.8535], ["O", 0.8194, 0.2526, 0.6337], ["Ho", 0.4755, 0.5402, 0.5919], ["O", 0.2273, 0.0189, 0.817], ["Ho", 0.6615, 0.9825, 0.6897], ["O", 0.0002, 0.9754, 0.6579], ["O", 0.3543, 0.3887, 0.5728], ["O", 0.206, 0.3601, 0.9389], ["Ho", 0.2665, 0.9906, 0.7363], ["O", 0.0844, 0.3873, 0.5593], ["O", 0.4229, 0.3429, 0.697], ["O", 0.8594, 0.8826, 0.4869], ["O", 0.1872, 0.2146, 0.5115], ["O", 0.029, 0.0392, 0.5107], ["O", 0.5811, 0.4053, 0.6104], ["O", 0.2402, 0.3852, 0.808], ["Ho", 0.9723, 0.7918, 0.6476], ["Ho", 0.0769, 0.2591, 0.9016], ["Ho", 0.18, 0.015, 0.6354], ["Ho", 0.2244, 0.2585, 0.5865], ["O", 0.3842, 0.8802, 0.973], ["Ho", 0.9715, 0.5631, 0.5685], ["O", 0.7963, 0.0321, 0.9379], ["O", 0.5211, 0.4199, 0.7909], ["O", 0.614, 0.6711, 0.5777], ["O", 0.4413, 0.6811, 0.822], ["O", 0.0462, 0.0719, 0.8763], ["Ho", 0.773, 0.2629, 0.6996], ["O", 0.5137, 0.5114, 0.5261], ["O", 0.9149, 0.701, 0.7159], ["O", 0.7778, 0.8276, 0.6612], ["Ho", 0.0252, 0.9825, 0.8135], ["O", 0.1649, 0.8396, 0.5167], ["O", 0.5759, 0.939, 0.6313], ["O", 0.9269, 0.2486, 0.9424], ["O", 0.9112, 0.337, 0.4817], ["Ho", 0.7608, 0.0211, 0.5205], ["Ho", 0.2771, 0.7859, 0.8229], ["O", 0.8956, 0.8327, 0.885], ["O", 0.8179, 0.0848, 0.691], ["Ho", 0.5315, 0.7585, 0.8763], ["Ho", 0.7023, 0.0184, 0.8099], ["Ho", 0.5162, 0.0193, 0.9413], ["O", 0.1273, 0.7244, 0.6789], ["O", 0.088, 0.8025, 0.8187], ["Ho", 0.2308, 0.016, 0.8858], ["O", 0.9312, 0.6131, 0.8416], ["O", 0.6257, 0.1256, 0.9804], ["O", 0.0525, 0.1769, 0.6026], ["Ho", 0.2375, 0.4953, 0.5299], ["O", 0.0945, 0.5656, 0.7527], ["O", 0.9162, 0.6303, 0.9321], ["O", 0.6697, 0.3569, 0.5175], ["Ho", 0.7746, 0.7599, 0.9331], ["Ho", 0.946, 0.5, 0.7174], ["Ho", 0.8394, 0.5019, 0.8858], ["O", 0.1598, 0.6047, 0.5818], ["Ho", 0.4377, 0.814, 0.6522], ["Ho", 0.7072, 0.544, 0.533], ["O", 0.3345, 0.1652, 0.7451]]}, "definitions": "The barrier for holes is the channel's valence edge less the insulator's, and that for electrons is the insulator's conduction edge less the channel's. By our own rule, the glass's valence edge passes over one filled level for every 20 anions, which in oxides usually puts it 0.2 to 0.7 eV under the highest, and with nitrogen can put it further. Its conduction edge passes over up to as many empty levels that are spread over fewer than ten atoms.", "run_times": ["r²SCAN and HSE06 on the channel's crystal in our DFT code (8 atoms): 28 s on 16 vCPUs (AMD EPYC).", "melt, quench and vibrations of the glass with PET-MAD, 6 runs (95 atoms): 888 to 1,069 s each on 4 vCPUs (Intel Xeon).", "r²SCAN relaxation of the glass in our DFT code, 6 runs (95 atoms): 86 to 418 s each on 16 vCPUs (AMD EPYC).", "levels of the glass in our DFT code, once with HSE06 and twice with dielectric-dependent PBE0, 6 runs (95 atoms): 182 to 625 s each on 16 vCPUs (AMD EPYC, Intel Xeon).", "melt and quench of the insulator on the channel with PET-MAD, 10 runs (235 atoms): 545 to 1,820 s each on 16 vCPUs (AMD EPYC, Intel Xeon).", "r²SCAN relaxation of the stack in our DFT code, 10 runs (235 atoms): 311 to 745 s each on 16 vCPUs (AMD EPYC, Intel Xeon)."]}